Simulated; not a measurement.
{"material": "amorphous Al₆₂Nb₃₈ oxide", "family": "amorphous high-κ oxides", "design": {"base": "Al", "second": "Nb", "second_percent": 38, "third": null, "third_percent": 0, "fourth": null, "fourth_percent": 0, "nitrogen": 0}, "nominal_atomic_percent": {"Al": 21.53, "Nb": 13.19, "O": 65.28}, "method": "One cell of this glass, which learned potentials quenched from the melt and DFT then relaxed. One cell's values scatter about the glass's. Springs kept the hot anions from pairing. So fast a quench leaves more disorder than a real glass has, and the composition may really crystallise or unmix. VASP then calculated the cells in r²SCAN+rVV10 at one k-point, without spin. A cell counts as relaxed if no force is over 0.15 eV/Å. A learned potential proposes how the ions follow a strain or a field, and directions in which it slides are pinned. That can leave one cell's modulus a fifth too high. The moduli are Voigt's averages, an upper bound. Neighbours are counted within 1.32 times the cation's usual distance to its three nearest anions, and their means are over the cations. The mean bond length averages each kind of bond's median. The formation energy is from the elements' crystals and molecules, whose runs had their own cutoff and k-meshes, with no correction. The electrons' responses are plain r²SCAN's. The spectrum is of independent electrons on a finer mesh, with the empty bands raised by HSE06's shift. Tauc's line is fitted where α is 30,000 to 200,000 per cm, and no gap is given where it ends well below the cells' lowest transitions. The index is at 633 nm, from ε∞ in a finite field, with that spectrum's dispersion.", "check_against_measurements": {"summary": "Against measurements on dense films and bulk glasses of oxides and oxynitrides, this method's mean error, and its root-mean-square error in a change, were: density 1% low and 5% (45 cases); Young's modulus 18% low and 21% (29 cases); index 1% high and 3% (34 cases); dielectric constant κ 3% low and 37% (76 cases); Tauc gap 13% low and 23% (31 cases, and 1 with no value). Over amorphous materials of all sorts, they were 1% high and 2% for 50 bond lengths, and 1% high and 13% for 53 coordination numbers. No formation energy or thermal conductivity was compared.", "properties": {"density": {"bar": "met", "least_change_taken_as_resolved": "12%"}, "Young's modulus": {"bar": "missed, with an error in a change of 21% (23% among films), against a bar of 11% and 64% for predicting no change", "least_change_taken_as_resolved": "26%"}, "refractive index": {"bar": "missed, with an error in a change of 4.1% among films, against a bar of 3.5% and 19% for predicting no change", "least_change_taken_as_resolved": "7%"}, "dielectric constant κ": {"bar": "missed, with an error in a change of 37% (45% among films), against a bar of 15% and 90% for predicting no change", "least_change_taken_as_resolved": "57%"}, "Tauc gap": {"bar": "missed, with an error in a change of 23%, against a bar of 9% and 39% for predicting no change", "least_change_taken_as_resolved": "26%"}, "mean bond length": {"bar": "missed, with an error in a change of 2.7% among films, against a bar of 2% and 22% for predicting no change", "least_change_taken_as_resolved": "4%"}, "mean coordination number": {"bar": "missed, with an error in a change of 13% (15% among films), against a bar of 10% and 69% for predicting no change", "least_change_taken_as_resolved": "17%"}}}, "atoms_in_the_cell": {"Al": 21, "Nb": 13, "O": 64}, "density_g_per_cm3": 3.891, "youngs_modulus_gpa": 123.264, "mean_coordination": 4.941, "mean_bond_length_angstrom": 1.884, "formation_energy_ev_per_atom": -3.044, "static_dielectric_constant": 13.382, "refractive_index": 1.932, "tauc_gap_ev": 4.311, "bulk_modulus_gpa": 92.274, "shear_modulus_gpa": 48.25, "electronic_dielectric_constant": 3.597, "hse06_gap_between_levels_at_gamma_ev": 4.508, "failures": [], "structure_from_the_learned_potential": {"cubic_cell_side_angstrom": 10.61, "positions_angstrom": {"Al": [[6.55, 10.158, 9.22], [9.994, 9.954, 5.178], [3.895, 9.316, 3.683], [3.742, 6.527, 5.044], [1.282, 8.11, 3.673], [10.459, 5.403, 0.766], [3.831, 5.935, 8.296], [3.3, 3.73, 10.021], [7.379, 4.401, 6.671], [8.829, 0.413, 10.21], [4.136, 8.487, 8.668], [8.678, 9.342, 7.3], [1.235, 7.415, 9.464], [8.683, 3.459, 9.472], [1.562, 2.85, 1.556], [5.171, 8.285, 0.975], [6.269, 7.241, 6.599], [3.774, 1.211, 2.229], [0.369, 7.287, 6.596], [9.885, 1.554, 2.952], [0.645, 2.221, 9.221]], "Nb": [[3.097, 2.025, 4.945], [9.225, 8.175, 1.134], [1.675, 4.382, 6.899], [4.917, 2.182, 7.709], [2.681, 5.91, 1.843], [6.794, 0.386, 2.111], [6.326, 5.231, 0.262], [1.67, 10.259, 7.446], [6.246, 10.386, 5.74], [5.678, 4.628, 3.939], [9.068, 6.15, 8.495], [0.039, 4.743, 3.983], [1.26, 10.1, 1.215]], "O": [[2.244, 9.302, 2.722], [2.792, 0.553, 0.959], [3.832, 5.572, 3.538], [0.438, 1.484, 1.608], [8.67, 4.132, 7.836], [8.334, 1.381, 2.128], [6.298, 6.976, 0.951], [7.14, 4.13, 4.974], [0.633, 3.13, 7.727], [6.797, 8.87, 7.118], [0.031, 8.485, 2.284], [1.774, 3.555, 5.103], [1.35, 6.365, 3.211], [2.964, 8.013, 4.583], [1.603, 8.932, 10.489], [6.128, 4.579, 2.137], [2.639, 2.428, 2.922], [0.588, 4.307, 1.976], [4.797, 5.09, 9.781], [3.732, 0.476, 3.836], [9.964, 3.011, 3.921], [5.0, 7.181, 7.785], [10.408, 0.172, 3.794], [1.296, 8.379, 7.707], [0.258, 8.357, 5.098], [1.31, 0.651, 8.923], [9.353, 7.697, 7.257], [4.815, 1.148, 5.96], [6.172, 0.659, 7.885], [7.26, 3.653, 10.408], [5.293, 9.065, 9.913], [3.299, 2.847, 6.808], [5.992, 3.627, 7.437], [9.151, 6.347, 1.47], [2.026, 0.688, 5.865], [5.532, 6.349, 5.19], [4.666, 3.194, 4.405], [5.207, 9.086, 5.046], [7.595, 6.136, 9.596], [8.305, 9.914, 8.904], [10.312, 10.247, 6.912], [3.713, 7.286, 1.31], [6.665, 0.459, 4.035], [7.53, 6.106, 6.987], [5.41, 1.58, 1.818], [5.079, 9.448, 2.275], [7.754, 9.122, 1.767], [4.249, 2.351, 9.412], [3.02, 7.238, 9.185], [7.094, 0.459, 0.04], [9.825, 4.686, 9.947], [9.909, 7.49, 9.864], [1.348, 6.268, 0.388], [2.726, 4.58, 8.592], [9.946, 10.034, 0.461], [3.516, 9.862, 7.816], [3.18, 5.787, 6.54], [1.692, 2.954, 10.392], [9.521, 1.925, 9.623], [9.212, 5.666, 4.021], [0.583, 5.649, 5.755], [3.237, 4.252, 1.135], [0.534, 6.079, 8.104], [8.271, 10.013, 5.652]]}}, "structure_relaxed_by_dft": {"cubic_cell_side_angstrom": 10.61, "positions_angstrom": {"Al": [[6.545, 10.167, 9.221], [10.0, 9.973, 5.18], [3.901, 9.312, 3.682], [3.742, 6.52, 5.047], [1.276, 8.116, 3.663], [10.463, 5.404, 0.762], [3.849, 5.926, 8.31], [3.309, 3.72, 10.029], [7.379, 4.407, 6.67], [8.83, 0.407, 10.198], [4.142, 8.484, 8.66], [8.672, 9.34, 7.295], [1.242, 7.41, 9.466], [8.678, 3.459, 9.465], [1.567, 2.852, 1.546], [5.168, 8.286, 0.963], [6.272, 7.245, 6.586], [3.763, 1.194, 2.233], [0.38, 7.295, 6.595], [9.886, 1.572, 2.947], [0.638, 2.215, 9.225]], "Nb": [[3.087, 2.027, 4.941], [9.211, 8.175, 1.138], [1.683, 4.393, 6.919], [4.917, 2.184, 7.707], [2.684, 5.896, 1.85], [6.794, 0.394, 2.106], [6.334, 5.238, 0.276], [1.665, 10.265, 7.456], [6.238, 10.381, 5.737], [5.68, 4.619, 3.939], [9.067, 6.154, 8.494], [0.059, 4.751, 3.987], [1.247, 10.102, 1.216]], "O": [[2.241, 9.308, 2.719], [2.774, 0.566, 0.953], [3.822, 5.553, 3.548], [0.418, 1.498, 1.589], [8.678, 4.134, 7.827], [8.319, 1.408, 2.159], [6.328, 7.007, 0.919], [7.146, 4.13, 4.97], [0.643, 3.122, 7.73], [6.804, 8.869, 7.114], [0.015, 8.478, 2.294], [1.767, 3.567, 5.105], [1.351, 6.37, 3.203], [2.964, 8.004, 4.571], [1.594, 8.92, 10.505], [6.136, 4.597, 2.134], [2.609, 2.4, 2.934], [0.604, 4.317, 1.972], [4.796, 5.096, 9.8], [3.732, 0.467, 3.843], [9.958, 3.026, 3.915], [5.017, 7.177, 7.791], [10.41, 0.187, 3.787], [1.302, 8.38, 7.714], [0.275, 8.379, 5.106], [1.291, 0.634, 8.95], [9.36, 7.698, 7.252], [4.8, 1.136, 5.966], [6.182, 0.666, 7.882], [7.25, 3.658, 10.395], [5.288, 9.071, 9.91], [3.306, 2.865, 6.807], [5.991, 3.638, 7.436], [9.149, 6.341, 1.468], [2.013, 0.687, 5.875], [5.534, 6.341, 5.187], [4.657, 3.182, 4.391], [5.207, 9.062, 5.042], [7.606, 6.132, 9.595], [8.301, 9.904, 8.905], [10.309, 10.248, 6.921], [3.73, 7.267, 1.32], [6.642, 0.443, 4.036], [7.539, 6.113, 6.983], [5.394, 1.575, 1.813], [5.073, 9.45, 2.264], [7.748, 9.145, 1.778], [4.251, 2.343, 9.411], [3.029, 7.238, 9.182], [7.098, 0.468, 0.037], [9.826, 4.677, 9.945], [9.926, 7.478, 9.866], [1.36, 6.257, 0.382], [2.73, 4.582, 8.61], [9.935, 10.023, 0.458], [3.514, 9.867, 7.823], [3.194, 5.786, 6.551], [1.691, 2.956, 10.383], [9.513, 1.923, 9.613], [9.236, 5.688, 4.023], [0.601, 5.667, 5.753], [3.232, 4.222, 1.151], [0.547, 6.071, 8.103], [8.275, 10.022, 5.65]]}}, "run_times": ["melt and quench on the learned potential PET-MAD-S 1.6 (with VASP's single points, to correct its pressure), 6 runs (98 atoms): 7,267 to 8,512 s each on 4 vCPUs (AMD EPYC).", "r²SCAN+rVV10 relaxation in VASP, 6 runs (98 atoms): 248 to 604 s each on 16 vCPUs (AMD EPYC, Intel Xeon).", "r²SCAN response to a field in VASP, 4 runs (98 atoms): 1,303 to 3,922 s each on 16 vCPUs (AMD EPYC, Intel Xeon).", "r²SCAN+rVV10 force constants in VASP, 4 runs (98 atoms): 491 to 949 s each on 16 vCPUs (AMD EPYC, Intel Xeon).", "r²SCAN+rVV10 elastic constants in VASP, 6 runs (98 atoms): 669 to 1,033 s each on 16 vCPUs (AMD EPYC, Intel Xeon).", "HSE06 levels in VASP, 4 runs (98 atoms): 130 to 199 s each on 16 vCPUs (AMD EPYC, Intel Xeon).", "r²SCAN optical spectrum in VASP, 4 runs (98 atoms): 419 to 492 s each on 16 vCPUs (AMD EPYC, Intel Xeon).", "r²SCAN response to a field in VASP (again, by damped steps, as the Born charges had missed their sum rule) (98 atoms): 2,553 s on 16 vCPUs (Intel Xeon)."]}